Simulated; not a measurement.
{"formula": "Al2S2IBr", "space_group": "Cm", "property": "orbital make-up of the electronic states", "method": {"name": "r²SCAN+rVV10, with Löwdin's projections of the states", "program": "our DFT code", "known_error": "In our tests on 61 crystals, our DFT code and VASP agreed within 0.05 eV on a centre and 1 point on a share nine times in ten, but another choice of orbitals often changes a share by 10 to 60% of itself, and typically moves a centre by 0.1 eV, or by 0.3 for an early metal's d and 0.7 for a metal's p."}, "notes": ["Our DFT code projects the states on free atoms' orbitals, made orthogonal by Löwdin's method, and our own script averages over energy, so counts and shares are approximate.", "A shell's centre is the mean energy of the middle 80% of its filled states, over all its element's atoms, and its marks are the means around their 10% and 90% points. Its count includes its share of the bonds, so a formally empty shell has one too.", "Energies are from the valence-band top, and states are counted down to −17 eV. A shell may have gaps between its marks, so its centre is a mean and needn't be a level. Weight in a distant band can pull a mark far out, and the centre too.", "The shares of the highest filled and the lowest empty state are means over any states that are degenerate with them. Those within 0.3 eV can differ, since a flatter band nearby can outweigh that state.", "These states are calculated without spin–orbit coupling, which would split Br 4p and I 5p.", "The remaining notes are on the crystal's structure and ground state.", "The gap in r²SCAN+rVV10 is typically 20 to 30% too narrow, by our tests."], "caution": "Some of these results are doubtful; see the notes after them.", "values": {"filled_shells": {"Al 3p": {"electrons_per_atom": 1.6, "centre_eV": null, "lower_mark_eV": null, "upper_mark_eV": -2.8}, "S 3p": {"electrons_per_atom": 4.7, "centre_eV": -3.66, "lower_mark_eV": -6.1, "upper_mark_eV": -2.0}, "I 5p": {"electrons_per_atom": 5.2, "centre_eV": -2.07, "lower_mark_eV": -4.1, "upper_mark_eV": -0.7}, "Br 4p": {"electrons_per_atom": 5.4, "centre_eV": -2.77, "lower_mark_eV": -4.7, "upper_mark_eV": -1.5}}, "shares_within_0.3_eV_of_the_valence_band_top_percent": {"I 5p": 94, "Al 3p": 2, "S 3p": 2, "the rest": 1}, "shares_within_0.3_eV_of_the_conduction_band_bottom_percent": {"Al 3p": 33, "S 3p": 7, "I 5p": 1, "Br 4p": 1, "the rest": 57}, "shares_of_the_highest_filled_state_percent": {"I 5p": 96, "Al 3p": 2, "S 3p": 1, "the rest": 1}, "shares_of_the_lowest_empty_state_percent": {"Al 3p": 37, "S 3p": 7, "I 5p": 1, "Br 4p": 1, "the rest": 55}}, "structure": {"cell": {"a": 14.27, "b": 3.761, "c": 6.837, "beta": 112.67}, "sites": [["Al", "2a", 0, 0, 0], ["Al", "2a", 0.3523, 0, 0.0949], ["S", "2a", 0.5274, 0, 0.21], ["S", "2a", 0.824, 0, 0.8848], ["I", "2a", 0.2831, 0, 0.3744], ["Br", "2a", 0.0667, 0, 0.7498]], "relaxed_in": "r²SCAN+rVV10", "starting_structure": "a calculated one from the Open Quantum Materials Database"}, "ground_state": {"method": "r²SCAN+rVV10", "program": "our DFT code", "energy_above_hull_meV_per_atom": 35, "magnetic_order": "none"}, "notes_on_the_results": {"notes": ["Part of Al 3p lies far down, among the s bands, which pull its lower mark down to −14.3 eV, and can pull its centre too, which comes out at −7.18 eV, so neither is given as a value.", "The rest of the states lies in shells that aren't named, such as most elements' outer s, or in no orbital, as between the atoms. At the conduction-band bottom it is so large that the named shells are a poor description."]}, "run_times": {"this_property": ["Our DFT code, r²SCAN+rVV10 single point with density of states (6 atoms, 196 k-points, 2,025-point k-mesh for the density of states): 17 s on 16 vCPUs (AMD EPYC)."]}}